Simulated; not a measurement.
{"material": "amorphous In₇₃W₁₇Al₁₀ oxide", "nominal_atomic_percent": {"Al": 3.63, "In": 26.5, "O": 63.7, "W": 6.17}, "how_its_cells_were_made": "The learned potential PET-MAD-S 1.6 cooled 6 melts of about 100 atoms (starting temperature 3000 to 3400 K) at 65 to 75 K/ps, with its pressure corrected to DFT's, to 45% of their starting temperature, and then to 300 K in a few ps. VASP, in r²SCAN+rVV10 without spin, then relaxed each glass's atoms and volume at 0 K. Springs kept the hot anions from pairing. So fast a quench leaves more disorder than a real glass has, and the composition may really crystallise or unmix.", "cell": "Number 3 of 5. One cell's values scatter about the glass's.", "atoms_in_the_cell": {"Al": 4, "In": 26, "O": 63, "W": 6}, "structure": {"method": "A learned potential's quench, last relaxed in r²SCAN+rVV10 by our DFT code.", "cubic_cell_side_angstrom": 11.047, "positions_angstrom": {"Al": [[10.08, 6.97, 10.04], [1.55, 0.63, 4.97], [9.69, 0.48, 3.49], [6.96, 11.04, 10.33]], "In": [[6.75, 9.66, 2.69], [2.53, 9.5, 7.17], [8.83, 0.61, 6.62], [0.18, 3.61, 6.35], [6.43, 1.88, 4.96], [8.3, 4.79, 0.73], [3.75, 10.05, 4.0], [0.62, 2.74, 2.71], [7.42, 6.46, 3.68], [6.19, 9.39, 6.74], [6.02, 4.59, 6.63], [0.7, 6.52, 7.6], [9.38, 1.34, 0.19], [8.83, 3.49, 3.75], [4.14, 7.4, 1.75], [4.5, 10.16, 0.12], [5.69, 4.22, 9.86], [9.53, 8.56, 1.55], [4.81, 1.23, 7.83], [2.78, 4.08, 8.53], [9.36, 9.49, 8.74], [3.24, 2.82, 0.74], [4.27, 7.36, 8.71], [3.55, 3.15, 4.46], [6.84, 7.7, 10.58], [9.09, 4.02, 8.65]], "O": [[8.78, 7.62, 4.87], [2.34, 6.44, 1.46], [7.13, 1.2, 0.56], [0.2, 4.32, 1.24], [0.44, 7.81, 5.95], [2.21, 0.34, 8.28], [4.53, 7.93, 10.8], [1.53, 1.58, 1.01], [0.41, 0.84, 3.68], [7.31, 3.83, 5.14], [8.53, 0.13, 9.66], [6.3, 0.66, 3.12], [6.18, 8.14, 8.55], [9.76, 1.84, 2.17], [5.45, 0.08, 9.49], [2.29, 7.87, 8.37], [6.45, 5.72, 0.08], [4.38, 10.43, 6.91], [1.14, 1.71, 6.3], [4.15, 7.73, 6.47], [7.61, 7.81, 2.06], [8.89, 8.32, 10.54], [5.69, 9.13, 4.63], [2.45, 10.16, 10.67], [10.84, 6.99, 0.64], [3.29, 7.82, 3.85], [6.63, 9.68, 0.34], [7.01, 3.86, 8.3], [7.47, 3.19, 2.05], [10.53, 7.86, 8.62], [10.65, 10.81, 7.6], [3.76, 5.24, 5.06], [10.77, 10.14, 0.8], [1.95, 9.99, 5.28], [9.87, 2.22, 7.57], [2.52, 4.49, 10.68], [6.24, 6.41, 5.52], [2.55, 3.49, 2.68], [10.11, 5.12, 7.23], [1.84, 4.89, 6.9], [4.65, 9.43, 2.14], [1.02, 2.94, 8.66], [8.21, 9.66, 7.03], [3.18, 1.06, 4.38], [8.65, 1.45, 4.63], [8.88, 5.72, 9.97], [4.18, 2.7, 9.25], [8.81, 5.32, 2.69], [6.68, 0.83, 6.71], [10.92, 8.25, 3.18], [8.78, 10.27, 2.6], [8.89, 3.19, 10.55], [4.74, 2.85, 6.24], [5.23, 3.45, 0.73], [4.58, 5.32, 8.36], [0.11, 0.85, 10.04], [9.99, 10.28, 4.99], [0.61, 5.81, 9.71], [5.28, 2.87, 3.38], [5.37, 6.51, 3.15], [4.46, 1.09, 1.11], [2.11, 10.14, 2.33], [10.8, 3.73, 4.33]], "W": [[4.44, 6.87, 4.89], [1.38, 10.8, 0.89], [1.13, 5.6, 0.44], [6.02, 2.08, 1.83], [0.63, 1.18, 8.33], [10.31, 8.51, 4.81]]}}, "density": {"method": "The volume that VASP's r²SCAN+rVV10 gave after the learned potential's quench.", "known_error": "It was 4% from the measured density (root mean square) in 45 oxide glasses and dense films.", "g_per_cm3": 6.41}, "thermal_conductivity": {"method": "Calculated by the harmonic theory of Allen and Feldman, in r²SCAN+rVV10 without spin, by our plane-wave PAW DFT code. That relaxed the cell's atoms again at its volume, to 0.003 eV/Å, and found its force constants by perturbation theory, at 500 eV and Γ. They were interpolated to 4×4×4 wavevectors, with the long-ranged forces of the Born charges. A mode's diffusivity sums its couplings to the others by the heat flux, and we gave that sum's delta function a Gaussian's standard deviation of 1.1 meV, which is four spacings of the lower half of the modes. The modes have Bose–Einstein statistics, and the structure is frozen at every temperature. Anharmonicity, the long free paths of sound waves, any electrons' heat and a film's interfaces are left out.", "known_error": "It usually reads low, and it failed its check on films. For about 55 bulk oxide glasses at room temperature, it gave a median 0.8 of the measured value, and 0.65 to 1.1 for eight in ten. About a quarter of those were measured as diffusivities, which we multiplied by our own heat capacities. For 19 oxide and nitride films the median was 0.8 too, but that range was 0.5 to 1.6, and it predicted the changes between one laboratory's films no better than assuming none. In–Zn and In–Ga–Zn oxides read 0.45 to 0.75, and no oxide of Hf or Zr could be checked. Other temperatures are nearly unchecked, and the cold values can be much lower still, as Si₃N₄'s was at 100 K.", "at_300_k_w_per_m_k": 0.657, "along_x_y_and_z_at_300_k_w_per_m_k": [0.673, 0.631, 0.668], "by_temperature_w_per_m_k": {"100 K": 0.375, "150 K": 0.488, "200 K": 0.565, "250 K": 0.619, "300 K": 0.657, "400 K": 0.705, "500 K": 0.731, "600 K": 0.747}}, "dielectric_response": {"method": "Perturbation theory in r²SCAN+rVV10 by our DFT code, on a shifted 2×2×2 mesh, with the ions' part from the harmonic modes at Γ. One soft mode can dominate that part in a cell.", "known_error": "These weren't themselves checked against measurements. In 356 oxide cells both constants were a median 2% above those of a method in VASP, whose static constant erred by about 25% against measured oxides. That one was 1.6 to 1.8 times too high for five of nine films with much La or Zr, and only 0.4 to 0.6 of the four highest measured constants, those of Nb₂O₅, SrTa₂O₆, LaLuO₃ and a bismuth borate.", "electronic_dielectric_constant": 4.1, "static_dielectric_constant": 14.3, "mean_born_charges_e": {"Al": 2.74, "In": 3.34, "O": -2.08, "W": 5.49}}, "notes_on_the_results": {"remarks": ["One melt gave no relaxation. The relaxation stalled."]}, "run_times": ["r²SCAN+rVV10 relaxation, perturbation theory with a field and Allen–Feldman sums in our DFT code (99 atoms): 572 s on 16 vCPUs (AMD EPYC)."]}